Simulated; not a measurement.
{"step": "Hf(NH3)Cp2* → HfCp2* + NH3*", "abbreviations": {"Cp": "cyclopentadienyl, C5H5"}, "face": "HfN(100)", "about": "Part of a network of reactions for the thermal atomic layer deposition of HfN on itself. The slab was cut from the crystal at rev-vdW-DF2's lattice (a = 4.529 Å), and is 6.9 Å thick, with its lowest 50% of atoms held and Hf and N outermost. In rev-vdW-DF2 it had the lowest surface energy of 6 endings with the film's own formula, of 6 low-index faces that aren't polar, each in its smallest cell. In rev-vdW-DF2's tests of this slab with Cl, CO and an adatom, a finer k-mesh than the energies' moved an energy of adsorption by up to 0.02 eV (1.1%), a wider cell (where the site was the same) by 0.01 eV (0.6%), and more held layers by 0.07 eV (3.0%), where the percentages are of those energies' mean size. Its low work function can bring the program's warning of density in the vacuum, but 7.5 Å more vacuum moved the energies of NH₃, NH₂ and Br by at most 0.001 eV (0.1% of their binding). Vibrations are taken on a rigid slab, so by the reduced mass the stretch of a bond to one of its N, other than H's, can be a quarter or more too low.", "method": "Plane-wave PAW DFT in our DFT code. rev-vdW-DF2 made the structures and vibrations, from starts that learned potentials proposed, and r²SCAN+rVV10, optB88-vdW and RPBE are single points on those structures. optB88-vdW is close kin to rev-vdW-DF2, so their agreement shows little, and RPBE has no dispersion, so it binds large fragments too weakly. A star marks what is adsorbed. Each fragment is alone in its cell on a clean face, where a film that grows is crowded and rough. Energies are electronic, with no zero-point energy unless they say so. The slab is Hf60N60, with its lowest 60 atoms held, in a cell of 1.54 nm² by 25 Å, with a dipole correction. Its k-mesh is 2×2 shifted for structures and 3×3 shifted for energies, which are extrapolated from a Gaussian smearing of 0.2 eV. Each energy had a search for lower electronic states. rev-vdW-DF2's also tested for a magnet, and the other methods have spin only where it found one. Wavenumbers are with the slab held still, so by the reduced mass the stretch of a bond to one of its atoms is too low, by up to about half where that atom is much the lighter. Reactants and products are each at their lowest found, and apart, from runs that aren't among those timed here. Atoms count as bonded within 1.22 times the sum of their covalent radii plus 0.1 Å, and hollows of different stacking aren't told apart.", "search": "The learned potential PET-MAD began 18 scans and 40 guesses with the bonds half made, and refined the lowest. A second search began from a low pose of Hf(NH3)Cp2* that DFT had relaxed. DFT tried 2 of the lowest paths, and a lower one may exist. Moves between sites and conformers are taken to be faster than the step. One calculator jumped between all these structures, which is the likely cause of any warning on its trajectory's energy.", "known_errors": ["Against 15 barriers of small molecules on Ru, Rh, Ir and NiAl, derived from measurements (three are those of functionals that match molecular beams, one of them RPBE), the mean absolute error was 0.41 eV (46% of the mean size) in rev-vdW-DF2, 0.50 (55%) in r²SCAN+rVV10, 0.35 (39%) in optB88-vdW and 0.16 (18%) in RPBE. On average rev-vdW-DF2 put the 7 from the gas 0.56 eV (77%) too low, the 5 splittings on the surface 0.29 eV (31%) too low and the 3 recombinations 0.28 eV (22%) too high. In rev-vdW-DF2, 29 differences between them of over 0.2 eV (0.87 on average) were 58% off, and 86% had the right sign. So rev-vdW-DF2 missed our pass mark (0.2 eV and 25%, with differences under 50% off and 85% right in sign). RPBE met it. Trends between faces are barely tested. No measured case had a halogen, a precursor or a large ligand, or was on Mo or a silicide.", "In all 26 whole reactions that were checked against tabulated enthalpies (of metal halides, carbonyls and RuO₄), all four methods put the way from the gaseous precursor to the film too far uphill, by a mean 1.6 to 1.9 eV a molecule (47% to 57% of the mean size). Their spread doesn't show this error, and how it's shared among the steps is unknown.", "A random 162 steps were searched again on PET-MAD alone, about three times as hard and from another seed. In rev-vdW-DF2 its top was over 0.1 eV lower (about 14% of a typical barrier) in 24, and that much higher in 11. Only 10 of the lower ones were converged saddles that lead to the products, and those were at most 0.5 eV lower.", "As a test of the program alone, VASP made r²SCAN+rVV10 single points on the same structures for 1099 steps of smaller fragments without spin. Its barriers differed from our DFT code's by a mean 0.004 eV (0.6% of their mean size), and by at most 0.03."], "outcome": "The top is a saddle that was converged on DFT's forces, with a negative curvature along its mode. DFT relaxations from its two sides gave the structures before and after it. Those could stop at 0.05 eV/Å, so either may be a shelf and no true minimum.", "top_above_the_reactants_eV": {"rev-vdW-DF2": 0.24, "r²SCAN+rVV10": 0.21, "optB88-vdW": 0.24, "RPBE": 0.31, "range": "0.10 eV, 40% of their mean size (0.03 eV without RPBE)"}, "reaction_energy_eV": {"rev-vdW-DF2": -0.33, "r²SCAN+rVV10": -0.06, "optB88-vdW": -0.31, "RPBE": -0.74, "range": "0.68 eV, 189% of their mean size (0.27 eV without RPBE)", "signs": "agree"}, "rates": {"about": "By transition-state theory, at kT/h over the highest in free energy of the top and the two sides, with no tunnelling, diffusion or count of equivalent paths. Where two fragments meet, a constant is per site, and is to be multiplied by both coverages. The adsorbate's atoms vibrate harmonically on a rigid slab, with imaginary modes and those under 50 cm⁻¹ raised to that, which understates the entropy of what is loosely bound.", "°C": [200, 300, 400], "forward": {"rev-vdW-DF2_zero_point_change_to_the_top_eV": -0.04, "rev-vdW-DF2_prefactor_over_the_top_at_300_°C_per_s": "5.5e+12", "log10_rate_constant_per_s": {"rev-vdW-DF2": [10.6, 11.0, 11.3], "r²SCAN+rVV10": [11.0, 11.3, 11.5], "optB88-vdW": [10.7, 11.1, 11.3], "RPBE": [9.9, 10.4, 10.8], "range": [1.1, 0.9, 0.7], "range_without_RPBE": [0.4, 0.3, 0.2]}}, "backward": {"rev-vdW-DF2_zero_point_change_to_the_top_eV": -0.13, "rev-vdW-DF2_prefactor_over_the_top_at_300_°C_per_s": "3.2e+10", "log10_rate_constant_per_s": {"rev-vdW-DF2": [5.8, 6.6, 7.1], "r²SCAN+rVV10": [9.0, 9.2, 9.4], "optB88-vdW": [6.1, 6.9, 7.4], "RPBE": [0.7, 2.4, 3.6], "range": [8.3, 6.8, 5.8], "range_without_RPBE": [3.2, 2.6, 2.3]}}}, "in_rev-vdW-DF2": {"apart": {"Hf(NH3)Cp2*": "Hf to 4 Hf and 1 N; C to 1 Hf (×3); H to 1 Hf; C to 2 Hf (×3)", "HfCp2*": "Hf to 4 Hf and 1 N; C to 1 Hf (×2); H to 1 Hf (×2)", "NH3*": "N to 1 Hf"}, "along_the_path": {"before": {"eV_against_the_top_on_the_structures_mesh": -0.24, "parting_Hf1–N22_Å": 2.41, "bonded": "Hf to 4 Hf and 1 N; C to 1 Hf (×3); H to 1 Hf; C to 2 Hf (×3)"}, "top": {"eV_against_the_top_on_the_structures_mesh": 0.0, "parting_Hf1–N22_Å": 2.72, "bonded": "Hf to 4 Hf and 1 N; C to 1 Hf (×3); C to 2 Hf (×3); N to 1 Hf"}, "after": {"eV_against_the_top_on_the_structures_mesh": -0.06, "parting_Hf1–N22_Å": 3.3, "bonded": "Hf to 4 Hf and 1 N; C to 1 Hf (×3); C to 2 Hf (×3); N to 1 Hf"}}, "at_the_top": {"bonds_to_the_slab_Å": {"Hf1–N(s)": [2.18], "Hf1–Hf(s)": [2.98, 3.11, 3.16, 3.25], "C4–Hf(s)": [2.74], "C12–Hf(s)": [2.47, 2.5], "C14–Hf(s)": [2.38, 2.54], "C16–Hf(s)": [2.45], "C18–Hf(s)": [2.5], "C20–Hf(s)": [2.38, 2.63], "N22–Hf(s)": [2.51]}, "own_bonds_Å": {"Hf1–C2": 2.5, "Hf1–C4": 2.43, "C2–C4": 1.44, "Hf1–C6": 2.5, "C4–C6": 1.44, "Hf1–C8": 2.57, "C6–C8": 1.43, "Hf1–C10": 2.58, "C2–C10": 1.41, "C8–C10": 1.42, "C12–C14": 1.5, "Hf1–C16": 2.38, "C14–C16": 1.54, "Hf1–C18": 2.3, "C16–C18": 1.56, "C12–C20": 1.5, "C18–C20": 1.52, "Hf1–N22": 2.72}, "bader_charge_e": -1.46, "bader_charges_e": {"Hf1": 1.56, "C2": -0.14, "C4": -0.28, "C6": -0.17, "C8": -0.18, "C10": -0.13, "C12": -0.36, "C14": -0.37, "C16": -0.52, "C18": -0.5, "C20": -0.35, "N22": -1.18}, "work_function_eV": {"clean": 2.87, "with_it": 2.76}, "d_band_centre_of_the_bonded_atoms_when_clean_eV": 1.44, "largest_move_of_a_slab_atom_Å": 0.31, "wavenumbers_cm-1": "49 69 86 92 106 113 145 174 184 207 236 240 251 265 274 277 310 354 382 455 475 526 542 578 588 679 712 733 737 758 764 774 783 804 824 828 855 864 880 896 921 956 963 994 1003 1032 1036 1049 1096 1129 1138 1168 1206 1226 1229 1250 1326 1349 1400 1405 1533 1556 2880 2907 2919 2937 2950 2954 3096 3113 3121 3135 3185 3267 3292", "structure_Å": "Hf1 0.00 0.00 2.11; C2 -0.02 -2.09 3.50; H3 0.79 -2.79 3.35; C4 -1.21 -2.02 2.69; H5 -1.58 -2.85 2.06; C6 -2.02 -0.96 3.22; H7 -3.00 -0.68 2.85; C8 -1.31 -0.36 4.30; H9 -1.67 0.43 4.95; C10 -0.08 -1.06 4.47; H11 0.68 -0.84 5.21; C12 4.30 1.27 2.00; H13 5.14 1.49 2.68; C14 3.13 2.21 2.02; H15 3.27 3.15 2.59; C16 1.86 1.45 2.44; H17 1.54 1.82 3.43; C18 2.28 -0.06 2.44; H19 2.16 -0.56 3.41; C20 3.75 -0.13 2.04; H21 4.32 -0.86 2.63; N22 -1.74 2.07 2.34; H23 -1.25 2.97 2.22; H24 -1.51 1.72 3.28; H25 -2.76 2.26 2.34; Hf(s) -1.04 -1.79 -0.03; Hf(s) 2.17 -0.99 0.12; Hf(s) -1.83 1.38 -0.06; Hf(s) 1.41 2.18 0.15; N(s) 0.17 0.24 -0.05; Hf(s) 4.36 2.82 0.07; Hf(s) 5.09 -0.13 0.08"}}, "notes": ["Whatever has over nine atoms other than H is in a wider cell than the rest. Each energy is taken against its own cell's clean slab."], "doubts": ["Some of these results are doubtful; see the notes after them."], "notes_on_the_results": {"doubts": ["On a rigid slab the saddle has no imaginary mode, so its lowest one is left out of the rates."]}, "run_times": ["a search for a fragment's poses with the learned potential PET-MAD (145 atoms): 1,808 s on 16 vCPUs (Intel Xeon).", "a search for a step's saddles with the learned potential PET-MAD, 2 runs (145 atoms): 2,865 to 4,373 s each on 16 vCPUs (AMD EPYC, Intel Xeon).", "rev-vdW-DF2 search for a saddle and its ends in our DFT code, with the learned potential PET-MAD choosing the steps, 2 runs (145 atoms): 1,378 to 2,514 s each on 16 vCPUs (AMD EPYC, Intel Xeon).", "rev-vdW-DF2 relaxation of a slab in our DFT code (120 atoms): 125 s on 16 vCPUs (AMD EPYC).", "a run of our DFT code that needed more memory, 2 runs (120 to 145 atoms): 290 to 1,107 s each on 16 vCPUs (AMD EPYC, Intel Xeon).", "rev-vdW-DF2 single point on a slab in our DFT code, with a search for lower electronic states, 2 runs (120 to 145 atoms): 715 to 928 s each on 32 vCPUs (AMD EPYC).", "r²SCAN+rVV10 single point on a slab in our DFT code, with a search for lower electronic states, 2 runs (120 to 145 atoms): 705 to 899 s each on 16 vCPUs (Intel Xeon).", "optB88-vdW single point on a slab in our DFT code, with a search for lower electronic states, 2 runs (120 to 145 atoms): 219 to 240 s each on 16 vCPUs (AMD EPYC, Intel Xeon).", "RPBE single point on a slab in our DFT code, with a search for lower electronic states, 2 runs (120 to 145 atoms): 162 to 257 s each on 16 vCPUs (AMD EPYC, Intel Xeon).", "rev-vdW-DF2 single point on a slab in our DFT code, with a search for lower electronic states (120 atoms): 70 s on 16 vCPUs (AMD EPYC).", "rev-vdW-DF2 force constants of an adsorbate by finite differences in our DFT code, 5 runs (145 atoms): 1,200 to 2,674 s each on 16 vCPUs (AMD EPYC, Intel Xeon)."]}